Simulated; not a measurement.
{"formula": "Li2Ge2O5", "space_group": "Ccc2", "property": "effective masses", "method": {"name": "r²SCAN without spin–orbit coupling or phonons, as the bare bands' conductivity masses, averaged over each edge's carriers at 300 K", "program": "The DFT code and BoltzTraP2 26.3.1", "known_error": "We have no test on bands as narrow as its holes', whose masses depend strongly on the functional, and whose real carriers often hop as small polarons, while in our tests the electrons' masses of 12 semiconductors were 8% off HSE06's."}, "notes": ["A carrier's mass is the harmonic mean over directions.", "The distance to the next band is the least at one k-point, among the states within 0.1 eV of the edge.", "Coordinates of k are in the reciprocal axes of the conventional cell.", "The remaining notes are on the crystal's structure and ground state.", "The gap in r²SCAN is typically 20 to 30% too narrow, by our tests."], "values": {"electron_mass_mₑ": 0.53, "electron_masses_by_direction_mₑ": {"along c": 0.49, "along b": 0.54, "along a": 0.55}, "electron_density_of_states_mass_mₑ": 0.52, "effective_density_of_conduction_states_at_300_K_per_cm3": 9.3e+18, "conduction_bottom_at": "Γ", "distance_to_the_next_conduction_band_eV": 2.06, "hole_mass_mₑ": 4.6, "hole_masses_by_direction_mₑ": {"along b": 2.4, "along c": 5.4, "along a": 18}, "hole_density_of_states_mass_mₑ": 5.2, "effective_density_of_valence_states_at_300_K_per_cm3": 3e+20, "valence_top_at": "zone-boundary point k = (0, 1, 0)", "distance_to_the_next_valence_band_eV": 0.05}, "structure": {"cell": {"a": 5.945, "b": 15.299, "c": 4.959}, "sites": [["Li", "8d", 0.1499, 0.0553, 0], ["Ge", "8d", 0.1602, 0.3541, 0.4949], ["O", "4c", 0.25, 0.25, 0.4032], ["O", "8d", 0.113, 0.3653, 0.8471], ["O", "8d", 0.1609, 0.0666, 0.3868]], "relaxed_in": "r²SCAN", "starting_structure": "a calculated one from the Materials Project"}, "ground_state": {"method": "r²SCAN", "program": "dft", "energy_above_hull_meV_per_atom": 26, "magnetic_order": "none"}, "run_times": {"this_property": ["r²SCAN single point with band energies, 5 runs (18 atoms, 48 k-points): from 6 s (bands at 51 k-points) to 43 s (bands at 320 k-points) on 16 vCPUs, summing to 98 s.", "BoltzTraP2, band interpolation and Boltzmann transport (18 atoms, 6 bands, 447 irreducible k-points): 5 s on 4 vCPUs (Intel Xeon).", "Together these used 26 vCPU-minutes."]}}